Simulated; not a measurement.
{"formula": "BaLa2Ni", "space_group": "R3m", "property": "Bader charges", "method": {"name": "r²SCAN, with Bader's analysis of the density", "program": "our DFT code", "known_error": "In our tests on over 100 crystals, our DFT code's and VASP's mean charges of an element differed by 0.01 e in the median, and by about 0.3 e at most, in perchlorates, where our DFT code's match a calculation with all the electrons."}, "notes": ["Sites are numbered by element in the order of the structure's list, and are given only where an element's atoms differ by 0.05 e or more.", "A Bader charge is not an oxidation state: in a salt it's usually smaller, and in an alloy it also counts how the atoms share the space.", "Our own script averages the atoms' charges, and gives any maximum of the density on a bond between two like atoms of a non-metal or metalloid to those atoms.", "Electrons between the atoms, as in an electride, count as an atom's unless the density has a maximum there."], "caution": "The crystal's structure or ground state is in some doubt; see the notes after the results.", "values": {"mean_charges_e": {"Ba": 0.28, "La": 0.71, "Ni": -1.69}, "charges_of_unlike_sites_e": {"La1": 0.68, "La2": 0.74}, "mean_basin_volumes_Å3": {"Ba": 49.6, "La": 38.0, "Ni": 29.5}}, "structure": {"cell": {"a": 4.237, "c": 29.921}, "sites": [["Ba", "3a", 0, 0, 0], ["La", "3a", 0, 0, 0.2177], ["La", "3a", 0, 0, 0.4532], ["Ni", "3a", 0, 0, 0.8364]], "relaxed_in": "r²SCAN", "starting_structure": "a calculated one from the Alexandria database"}, "ground_state": {"method": "r²SCAN", "program": "our DFT code", "energy_above_hull_meV_per_atom": 79, "magnetic_order": "ferromagnetic", "kind_of_order_is_decided_in_this_method": false}, "notes_on_the_results": {"notes": ["The remaining notes are on the crystal's structure and ground state.", "The magnetic order is undecided, since a rougher run with opposed spins, which are slight within the atomic spheres, ended near or below parallel spins and wasn't followed up. DFT often gives a metal weak moments that the real one lacks, so this one's may not be real."]}, "run_times": {"this_property": ["Our DFT code, r²SCAN single point with Bader charges, 2 runs (4 atoms, 1,728 k-points, spin-polarised): 2.8 to 3.5 min each on 16 vCPUs (AMD EPYC)."]}}